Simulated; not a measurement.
{"formula": "La2Pd5Ga5", "space_group": "Pmmm", "property": "optical response and colour of a metal", "method": {"name": "r²SCAN", "program": "dft", "known_error": "In our tests on 21 metals, its reflectance near 633 nm missed the measured one by 4 percentage points in the median, but by 19 to 28 in copper, TiN and AuAl₂, and in an earlier test by 38 in VN."}, "notes": ["The spectrum is that of independent particles, without local fields or spin–orbit coupling. The free electrons' damping isn't calculated, but taken as 0.1 eV. The transitions between bands are smeared by 0.1 eV, and their lifetimes, which would smooth peaks and dips, are left out.", "A reflectance is a flat surface's at normal incidence, and the colour is that of its mirror reflection in daylight. They and ε are means over polarisations. The film is free-standing and has that mean ε, and the sunlight is AM1.5G. The sphere is far smaller than the wavelength, and a value for a range is a mean over photon energy.", "r²SCAN misplaces the f levels of La, so the transitions from or to them are unreliable.", "The lowest plasmon is taken as the first energy at which ε₁ rises through zero with an ε₂ under 2, or under 5 if that zero is sharp. The strongest peak of energy loss can lie far higher. Over 8 eV ε₁ often grazes zero, so the plasmon can be many eV wide, and another zero could have counted. Its energy hasn't been tested against measurement."], "structure": {"cell": {"a": 4.332, "b": 5.387, "c": 9.452}, "sites": [["La", "1a", 0, 0, 0], ["La", "1g", 0, 0.5, 0.5], ["Pd", "1d", 0.5, 0, 0.5], ["Pd", "2q", 0, 0, 0.3133], ["Pd", "2r", 0, 0.5, 0.1645], ["Ga", "1f", 0.5, 0.5, 0], ["Ga", "4v", 0.5, 0.2534, 0.2603]], "relaxed_in": "r²SCAN", "starting_structure": "a calculated one from the Alexandria database"}, "values": {"unscreened_plasma_energy_of_free_electrons_eV": 4.57, "least_unscreened_plasma_energy_over_polarisations_eV": 4.48, "polarisation_of_plasmon_and_onset": "none, as they are those of the mean ε", "lowest_plasmon_eV": 13.04, "interband_onset_eV": null, "reflectance_percent": {"450 nm": 45, "550 nm": 52, "633 nm": 53, "650 nm": 55}, "permittivity_at_633_nm": {"ε1": -3.3, "ε2": 12}, "interband_ε2": {"0.5 eV": 106, "0.75 eV": 60, "1 eV": 26, "1.25 eV": 17, "1.5 eV": 14, "2 eV": 12, "3 eV": 9.0, "5 eV": 8.2}, "plasmonic_quality_−ε1/ε2_at_633_nm": 0.27, "colour_CIELAB": {"L*": 77, "a*": -2, "b*": 7, "C*": 7}, "sunlight_absorbed_by_an_opaque_piece_percent": 37, "daylight_through_a_10_nm_film_percent": 34, "width_of_hyperbolic_range_eV": 0.0, "absorption_of_a_small_sphere_in_water_um2_per_um3": {"400 to 700 nm": 24, "700 to 1350 nm": 6.0}, "mean_interband_ε2_from_800_to_2500_nm": 39}, "ground_state": {"method": "r²SCAN", "program": "dft", "energy_above_hull_meV_per_atom": 36, "magnetic_order": "none"}, "notes_on_the_results": {"notes": ["The free electrons' plasma energy is 4.57 eV (4.6 along a, 4.6 along b and 4.5 along c). The mean ε₁ first rises through zero at 3.09 eV, but with an ε₂ of 9.1 that is too damped to count as a plasmon. The lowest zero that is sharp, or has little loss, is the plasmon at 13.04 eV.", "The mean ε₂ of the transitions between bands is already over 1 at 0.3 eV, the lowest energy that is looked at, so no onset is given. A clear window, in which it stays under 1 just above the plasmon, is looked for only where the plasmon lies under 5 eV.", "At 633 nm, depending on the polarisation, it reflects 51% along a, 53% along b and 56% along c, a contrast of 5 points.", "The absorption of a small sphere of it in water has no strong, clear peak between 0.5 and 5 eV, but rises to 56 μm² per μm³ by 5 eV. The sphere's plasmon needs ε₁ near −3.5 and a small ε₂.", "From 2.84 eV to 3.51 eV, ε₁ is negative for one polarisation and positive for another, and that is the widest of several such stretches. But to count as hyperbolic it has to be larger in size than ε₂ in both, and no such range is 0.05 eV wide. Within that stretch it comes nearest at 3.21 eV, where ε is −1.2 + 8.9i along a, 1.3 + 9.6i along b and 0.31 + 9.3i along c."]}, "run_times": {"this_property": ["r²SCAN single point with independent-particle optics (12 atoms, 280 k-points, 140-point k-mesh for the optics, 205 bands, k·p interpolation between the k-points): 3.1 min on 4 vCPUs (AMD EPYC)."]}}